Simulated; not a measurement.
{"formula": "CeS", "space_group": "Fm-3m", "property": "the elastic constants, and the bulk, shear and Young's moduli", "method": {"name": "small strains, starting from the crystal as relaxed in vdW-DF3-opt2", "program": "VASP 6.6.1", "run_in": "vdW-DF3-opt2", "as_run": ["VASP strained the relaxed crystal, in vdW-DF3-opt2."], "in_general": "The cell is strained slightly along each independent direction, its atoms are relaxed, and the elastic constants are read from the stresses, in the ground state's own method and magnetic order. The moduli are Hill's means for a dense polycrystal at 0 K. They say how a perfect crystal gives at first, and nothing of when it yields or breaks. Our DFT code, VASP or ABINIT gives the forces and stresses, and our own scripts fit the constants to them. Outside our DFT code they also relax the atoms, and they correct VASP's stress for its cutoff."}, "notes": ["VASP strained the relaxed crystal, in vdW-DF3-opt2."], "caution": "Some of these results are doubtful; see the notes after them.", "values": {"bulk_modulus_in_GPa": 94, "shear_modulus_in_GPa": 55, "Young's_modulus_in_GPa": 137}, "structure": {"cell": {"a": 5.651}, "sites": [["Ce", "4a", 0, 0, 0], ["S", "4b", 0.5, 0.5, 0.5]], "relaxed_in": "vdW-DF3-opt2", "starting_structure": "a measured one from the Crystallography Open Database"}, "notes_on_the_results": {"notes": ["Elastic constants in GPa (atoms relaxed under strains of about 2%): C₁₁ = 259, C₁₂ = 11.6, C₄₄ = 29.2.", "A polycrystal, by Hill's mean: bulk modulus 94.1 GPa, shear modulus 54.5 GPa, Young's modulus 137 GPa, Poisson's ratio 0.26. The crystal is so anisotropic that the mean is only a rough guide, since Reuss's and Voigt's bounds put the shear modulus between 42.0 and 67.0 GPa."]}, "run_times": {"this_calculation": ["The learned potential PET-OMat, finite-difference Hessian to precondition DFT's relaxation, 2 runs (2 atoms): 1 s each on 4 vCPUs (AMD EPYC).", "VASP, vdW-DF3-opt2 relaxation in a fixed cell for the elastic constants, 2 runs (2 atoms, 21×21×21 k-mesh, 1 step): 2.0 min each on 16 vCPUs.", "Together these used 65 vCPU-minutes."]}}